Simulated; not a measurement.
{"formula": "BaCa5Zn4", "space_group": "P4/mmm", "property": "electric field gradients and quadrupole couplings", "method": {"name": "r²SCAN", "program": "dft", "known_error": "In our tests on 74 crystals, 83 quadrupole couplings of various elements lay typically 10% from the measured ones, and within 25% four times in five, though small ones can be far off."}, "notes": ["The gradients are for atoms at rest. Vzz is the tensor's principal value of largest size. A coupling is the size of eQVzz/h, for the isotope's tabulated quadrupole moment Q (Stone, IAEA, INDC(NDS)-0833, 2021). A site's number counts its element's sites in the structure's order."], "caution": "Some of these results are doubtful; see the notes after them.", "values": {"sites": {"Ba": {"Vzz_1e21_V_per_m2": -13.4, "asymmetry": 0.0, "isotope": "137Ba", "quadrupole_coupling_size_MHz": 76.6, "highest_NQR_line_MHz": 38.3}, "Ca1": {"Vzz_1e21_V_per_m2": 0.47, "asymmetry": 0.0, "isotope": "43Ca", "quadrupole_coupling_size_MHz": 0.463, "highest_NQR_line_MHz": 0.099}, "Ca2": {"Vzz_1e21_V_per_m2": -0.27, "asymmetry": 0.0, "isotope": "43Ca", "quadrupole_coupling_size_MHz": 0.268, "highest_NQR_line_MHz": 0.057}, "Ca3": {"Vzz_1e21_V_per_m2": 0.17, "asymmetry": 0.0, "isotope": "43Ca", "quadrupole_coupling_size_MHz": 0.172, "highest_NQR_line_MHz": 0.037}, "Zn1": {"Vzz_1e21_V_per_m2": 0.61, "asymmetry": 0.0, "Vzz_axis": "along c", "isotope": "67Zn", "quadrupole_coupling_size_MHz": 1.81, "highest_NQR_line_MHz": 0.544}, "Zn2": {"Vzz_1e21_V_per_m2": -0.23, "asymmetry": 0.0, "Vzz_axis": "along c", "isotope": "67Zn", "quadrupole_coupling_size_MHz": 0.673, "highest_NQR_line_MHz": 0.202}}}, "structure": {"cell": {"a": 3.715, "c": 21.235}, "sites": [["Ba", "1a", 0, 0, 0], ["Ca", "1d", 0.5, 0.5, 0.5], ["Ca", "2h", 0.5, 0.5, 0.162], ["Ca", "2h", 0.5, 0.5, 0.3306], ["Zn", "2g", 0, 0, 0.2448], ["Zn", "2g", 0, 0, 0.416]], "relaxed_in": "r²SCAN", "starting_structure": "a calculated one from the Alexandria database"}, "ground_state": {"method": "r²SCAN", "program": "dft", "energy_above_hull_meV_per_atom": 32, "magnetic_order": "none"}, "notes_on_the_results": {"notes": ["At Zn1, a coarser mesh of k-points changes the gradient by 9%.", "At Zn2, a coarser mesh of k-points changes the gradient by 22%.", "At Ba, Ca1, Ca2 and Ca3, a coarser mesh of k-points may change the gradient by up to a quarter, or by 0.04 × 10²¹ V/m² where it is small."]}, "run_times": {"this_property": ["r²SCAN single point with electric field gradients, 2 runs (10 atoms): 12 s (676 k-points) and 19 s (1,452 k-points) on 16 vCPUs (AMD EPYC)."]}}